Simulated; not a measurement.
{"formula": "In2O(PO4)", "space_group": "P-1", "property": "self-trapping of a carrier as a small polaron", "of": {"carrier": "electron"}, "method": {"name": "r²SCAN supercell at one k-point, searched from several distortions in PBEsol, with the carrier's self-interaction avoided by taking its energy from an orbital of the distorted, neutral cell and its forces from a run with a twentieth of it", "program": "VASP 6.6.1, with our DFT code for the permittivities", "known_error": "In 34 cases in oxides and halides, of which only three were free holes, it agreed with measurement on whether a carrier traps itself."}, "notes": ["A starting distortion around a single atom was calculated for In, and for no other element.", "Only a few of the crystal's bonds and sites were distorted, so a trap elsewhere isn't ruled out.", "The remaining notes are on the crystal's structure and ground state.", "The gap in r²SCAN is typically 20 to 30% too narrow, by our tests."], "structure": {"cell": {"a": 5.259, "b": 6.368, "c": 6.832, "alpha": 107.64, "beta": 109.26, "gamma": 95.76}, "sites": [["In", "2i", 0.0693, 0.2878, 0.0127], ["In", "2i", 0.3332, 0.8689, 0.7297], ["P", "2i", 0.334, 0.3195, 0.6042], ["O", "2i", 0.1014, 0.3064, 0.3896], ["O", "2i", 0.2085, 0.1752, 0.7112], ["O", "2i", 0.2559, 0.9865, 0.0359], ["O", "2i", 0.4216, 0.7674, 0.4375], ["O", "2i", 0.4434, 0.5639, 0.7749]], "relaxed_in": "r²SCAN", "starting_structure": "a measured one from the Crystallography Open Database"}, "values": {"trapping_energy_eV": 0.0}, "ground_state": {"method": "r²SCAN", "program": "our DFT code", "energy_above_hull_meV_per_atom": 0, "magnetic_order": "none"}, "notes_on_the_results": {"notes": ["The supercell has 80 atoms, and its images lie 10.5 Å apart. In that cell, at one mean-value k-point, away from Γ, VASP relaxed five starting distortions with PBEsol, and then with r²SCAN the lowest that stayed localised and the likeliest that didn't. In r²SCAN, at that k-point, the undistorted cell's lowest empty orbital is 67% on In and 30% on O, counting only what lies within spheres about the atoms, which would miss much of it if it is s-like.", "No self-trapped electron was found. PBEsol kept the electron on a single In (one with 6 O neighbours), but in r²SCAN it spread too far to count as localised. So the trapping energy is given as 0. A large polaron, wider than the cell, isn't ruled out."]}, "run_times": {"this_property": ["Our DFT code, r²SCAN single point (16 atoms, 48 k-points): 12 s on 4 vCPUs (AMD EPYC).", "Our DFT code, r²SCAN DFPT Γ-point phonons, permittivity and Born charges with their ground state (16 atoms, 80 k-points, further k-points of its own for the field's response): 50 s on 16 vCPUs (AMD EPYC).", "pydefect, finite-size charge corrections, 2 runs: 3 s each on 4 vCPUs."]}}